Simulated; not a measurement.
{"formula": "Sb2S3", "space_group": "Pnma", "property": "the elastic constants, and the bulk, shear and Young's moduli, in a hybrid", "method": {"name": "small strains in a hybrid, starting from the crystal as relaxed in PBE0", "program": "dft", "run_in": "PBE0", "as_run": ["The DFT code strained the relaxed crystal in PBE0. Its stresses are corrected for a coarse k-mesh by runs of r²SCAN."], "by_quantity": ["bulk modulus: PBE0, Hill's mean"], "in_general": "The crystal is strained slightly along each independent direction, in the hybrid that relaxed it and its own magnetic order. Each cell's atoms are relaxed on a coarse k-mesh, and r²SCAN's change of stress on a fine one corrects for that, except in a magnetic or correlated insulator, or where a strain nearly closes r²SCAN's gap. The moduli are Hill's means at 0 K. The DFT code relaxes the crystal and each strained cell's atoms, and gives the stresses. Our own scripts combine them and fit the constants."}, "notes": ["The DFT code strained the relaxed crystal in PBE0. Its stresses are corrected for a coarse k-mesh by runs of r²SCAN."], "caution": "Some of these results are doubtful; see the notes after them.", "structure": {"cell": {"a": 12.019, "b": 3.82, "c": 11.406}, "sites": [["Sb", "4c", 0.0372, 0.25, 0.174], ["Sb", "4c", 0.3605, 0.25, 0.9663], ["S", "4c", 0.0459, 0.25, 0.62], ["S", "4c", 0.1966, 0.25, 0.3138], ["S", "4c", 0.3753, 0.25, 0.5629]], "relaxed_in": "PBE0", "starting_structure": "a measured one from the Crystallography Open Database"}, "values": {"bulk_modulus_in_GPa": 17, "shear_modulus_in_GPa": 12, "Young's_modulus_in_GPa": 28}, "notes_on_the_results": {"notes": ["Elastic constants in GPa (atoms relaxed under strains of about 1%, x along a and y in the plane of a and b): C₁₁ = 13.4, C₁₂ = 9.1, C₁₃ = 6.0, C₂₂ = 92.1, C₂₃ = 18.4, C₃₃ = 31.5, C₄₄ = 25.1, C₅₅ = 8.5, C₆₆ = 4.6.", "A polycrystal, by Hill's mean: bulk modulus 17.2 GPa, shear modulus 11.5 GPa, Young's modulus 28.2 GPa, Poisson's ratio 0.23. The crystal is so anisotropic that the mean is only a rough guide, since Reuss's and Voigt's bounds put the bulk modulus between 11.7 and 22.7 GPa and the shear modulus between 8.5 and 14.5 GPa.", "Held at the hybrid's lattice and not its own, and with its atoms relaxed, r²SCAN gives a bulk modulus of 19.6 GPa and a shear modulus of 12.4 GPa."]}, "run_times": {"this_calculation": ["r²SCAN relaxation in a fixed cell for the elastic constants, 7 runs (20 atoms, 40 k-points): from 41 s (7 steps) to 2.0 min (8 steps) on 16 vCPUs, summing to 8.6 min.", "PBE0 relaxation in a fixed cell for the elastic constants, 6 runs (20 atoms, 12 k-points): from 12 min (5 steps) to 18 min (7 steps) on 16 vCPUs (AMD EPYC), summing to 84 min.", "r²SCAN single point for the elastic constants, 12 runs (20 atoms): from 8 s (12 k-points) to 15 s (40 k-points) on 4 vCPUs (AMD EPYC), summing to 2.2 min.", "Together these used 25 vCPU-hours."]}}